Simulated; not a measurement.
{"formula": "Ti2Fe12P7", "space_group": "P-6", "property": "orbital make-up of the electronic states", "method": {"name": "r²SCAN, with Löwdin's projections of the states", "program": "our DFT code", "known_error": "In our tests on 61 crystals, our DFT code and VASP agreed within 0.05 eV on a centre and 1 point on a share nine times in ten, but another choice of orbitals often changes a share by 10 to 60% of itself, and typically moves a centre by 0.1 eV, or by 0.3 for an early metal's d and 0.7 for a metal's p."}, "notes": ["Our DFT code projects the states on free atoms' orbitals, made orthogonal by Löwdin's method, and our own script averages over energy, so counts and shares are approximate.", "A shell's centre is the mean energy of the middle 80% of its filled states, over all its element's atoms, and its marks are the means around their 10% and 90% points. Its count includes its share of the bonds, so a formally empty shell has one too.", "Energies are from the Fermi level, and states are counted down to −12 eV, or −17 for Ti 3d and P 3p. A shell may have gaps between its marks, so its centre is a mean and needn't be a level. Weight in a distant band can pull a mark far out, and the centre too.", "Densities of states are of both spins, and are converged to about 5%, except beside narrow peaks and in dips. Those at the Fermi level are averaged over about 0.1 eV, so beside a steep edge they take in its tail.", "The rest of the states lies in shells that aren't named, such as most elements' outer s, or in no orbital, as between the atoms. Most metals' empty p shells aren't projected on, so their neighbours' counts and shares take in part of that weight.", "The remaining notes are on the crystal's structure and ground state.", "r²SCAN puts the magnetic metals Cr, Fe and Co too low in energy beside many of their compounds, so one that has been made can seem unstable, most of all where that element is among its competing phases.", "r²SCAN can give a metal moments that are too large, or that the real one lacks, and can choose the wrong order."], "caution": "The crystal's structure or ground state is in some doubt; see the notes after the results.", "structure": {"cell": {"a": 8.804, "c": 3.567}, "sites": [["Ti", "1a", 0, 0, 0], ["Ti", "1d", "1/3", "2/3", 0.5], ["Fe", "3j", 0.0962, 0.3938, 0], ["Fe", "3j", 0.3834, 0.2115, 0], ["Fe", "3k", 0.0531, 0.7697, 0.5], ["Fe", "3k", 0.5428, 0.115, 0.5], ["P", "1e", "2/3", "1/3", 0], ["P", "3j", 0.0882, 0.6339, 0], ["P", "3k", 0.2528, 0.0426, 0.5]], "relaxed_in": "r²SCAN", "starting_structure": "a guess, made by putting other elements into another crystal's structure, and relaxing or resizing it with learned potentials"}, "values": {"filled_shells": {"Ti 3d": {"electrons_per_atom": 3.0, "centre_eV": -2.27, "lower_mark_eV": -6.4, "upper_mark_eV": -0.5}, "Fe 3d": {"electrons_per_atom": 6.9, "centre_eV": -2.41, "lower_mark_eV": -5.2, "upper_mark_eV": -0.6}, "P 3p": {"electrons_per_atom": 3.8, "centre_eV": -5.53, "lower_mark_eV": -7.4, "upper_mark_eV": -2.7}}, "states_at_the_fermi_level_per_eV_per_atom": 0.31, "mean_states_per_eV_per_atom_in_ranges_from_the_fermi_level": {"−1.5 to 0 eV": 0.98, "−0.3 to 0 eV": 0.44, "0 to 0.3 eV": 0.39, "0 to 1.5 eV": 0.85}, "shares_at_the_fermi_level_percent": {"Fe 3d": 77, "Ti 3d": 13, "P 3p": 4, "the rest": 6}, "states_at_the_fermi_level_per_eV_per_atom_of_its_element": {"Ti 3d": 0.43, "Fe 3d": 0.41, "P 3p": 0.041}}, "ground_state": {"method": "r²SCAN", "program": "our DFT code", "energy_above_hull_meV_per_atom": 41, "magnetic_order": "antiferromagnetic", "kind_of_order_is_decided_in_this_method": false}, "notes_on_the_results": {"notes": ["Within 1.5 eV of the Fermi level the density of states, per eV and atom and averaged over about 0.1 eV, is highest (1.22) at −0.60 eV. Within 1.5 eV of the Fermi level it is lowest (0.31) at the Fermi level.", "The remaining notes are on the crystal's structure and ground state.", "The magnetic order is undecided, since the lowest states are too close to rank with confidence.", "In its magnetic order, a distortion strains the crystal by up to 0.8% and shifts atoms by up to 0.07 Å, which is averaged out in the structure that is given."]}, "run_times": {"this_property": ["Our DFT code, r²SCAN single point with density of states (42 atoms, 120 k-points, 720-point k-mesh for the density of states, spin-polarised): 24 min on 16 vCPUs (Intel Xeon)."]}}